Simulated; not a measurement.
{"formula": "Y3Mg3IrPt2", "space_group": "P-62m", "property": "orbital make-up of the electronic states", "method": {"name": "r²SCAN, with Löwdin's projections of the states", "program": "our DFT code", "known_error": "In our tests on 61 crystals, our DFT code and VASP agreed within 0.05 eV on a centre and 1 point on a share nine times in ten, but another choice of orbitals often changes a share by 10 to 60% of itself, and typically moves a centre by 0.1 eV, or by 0.3 for an early metal's d and 0.7 for a metal's p."}, "notes": ["Our DFT code projects the states on free atoms' orbitals, made orthogonal by Löwdin's method, and our own script averages over energy, so counts and shares are approximate.", "A shell's centre is the mean energy of the middle 80% of its filled states, over all its element's atoms, and its marks are the means around their 10% and 90% points. Its count includes its share of the bonds, so a formally empty shell has one too.", "Energies are from the Fermi level, and states are counted down to −12 eV, or −17 for Y 4d. A shell may have gaps between its marks, so its centre is a mean and needn't be a level. Weight in a distant band can pull a mark far out, and the centre too.", "Densities of states are of both spins, and are converged to about 5%, except beside narrow peaks and in dips. Those at the Fermi level are averaged over about 0.1 eV, so beside a steep edge they take in its tail.", "The rest of the states lies in shells that aren't named, such as most elements' outer s, or in no orbital, as between the atoms. Most metals' empty p shells aren't projected on, so their neighbours' counts and shares take in part of that weight.", "The d shell of Y is wide enough to take in part of the neighbours' states, so its weight in the filled states and at the Fermi level can be too high.", "These states are calculated without spin–orbit coupling, which would split Ir 5d and Pt 5d."], "structure": {"cell": {"a": 7.299, "c": 4.105}, "sites": [["Y", "3f", 0.4051, 0, 0], ["Mg", "3g", 0.758, 0, 0.5], ["Ir", "1a", 0, 0, 0], ["Pt", "2d", "1/3", "2/3", 0.5]], "relaxed_in": "r²SCAN", "starting_structure": "a calculated one from the Open Quantum Materials Database"}, "values": {"filled_shells": {"Y 4d": {"electrons_per_atom": 2.1, "centre_eV": -2.58, "lower_mark_eV": -4.6, "upper_mark_eV": -0.3}, "Ir 5d": {"electrons_per_atom": 8.6, "centre_eV": -2.47, "lower_mark_eV": -3.4, "upper_mark_eV": -1.5}, "Pt 5d": {"electrons_per_atom": 9.2, "centre_eV": -3.58, "lower_mark_eV": -4.2, "upper_mark_eV": -2.7}}, "states_at_the_fermi_level_per_eV_per_atom": 0.6, "mean_states_per_eV_per_atom_in_ranges_from_the_fermi_level": {"−1.5 to 0 eV": 0.41, "−0.3 to 0 eV": 0.55, "0 to 0.3 eV": 0.77, "0 to 1.5 eV": 0.7}, "shares_at_the_fermi_level_percent": {"Y 4d": 52, "Pt 5d": 5, "Ir 5d": 5, "the rest": 37}, "states_at_the_fermi_level_per_eV_per_atom_of_its_element": {"Y 4d": 0.94, "Ir 5d": 0.28, "Pt 5d": 0.14}}, "ground_state": {"method": "r²SCAN", "program": "our DFT code", "energy_above_hull_meV_per_atom": 10, "magnetic_order": "none"}, "notes_on_the_results": {"notes": ["Within 1.5 eV of the Fermi level the density of states, per eV and atom and averaged over about 0.1 eV, is highest (1.06) at +0.80 eV. It stays above half of that from −0.08 to +1.03 eV. Within 1.5 eV of the Fermi level it is lowest (0.26) at −1.10 eV."]}, "run_times": {"this_property": ["Our DFT code, r²SCAN single point with density of states (9 atoms, 324 k-points, 1,936-point k-mesh for the density of states): 25 s on 16 vCPUs (AMD EPYC)."]}}